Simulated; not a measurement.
{"formula": "VW4Ir5", "space_group": "P4/mmm", "property": "electric field gradients and quadrupole couplings", "method": {"name": "r²SCAN", "program": "our DFT code", "known_error": "In our tests on 74 crystals, none a known magnet or with a U, 83 quadrupole couplings lay typically 10% from the measured ones, but small ones can be far off, and in four salts with nearly degenerate d orbitals Fe's Mössbauer splittings were mostly 1.6 to 3 times too large."}, "notes": ["The gradients are for atoms at rest. Vzz is the tensor's principal value of largest size. A coupling is the size of eQVzz/h, for the isotope's tabulated quadrupole moment Q (Stone, IAEA, INDC(NDS)-0833, 2021). A site's number counts its element's sites in the structure's order. The gradients are calculated with harder PAW data than usual, which can change the gradients at elements other than Ir by about a tenth.", "Spin–orbit coupling is left out, which can move the gradients at and beside W and Ir. In our tests it moved some heavy elements' by next to nothing, and Bi's in Bi₂Se₃ by over half.", "The remaining notes are on the crystal's structure and ground state.", "r²SCAN can give a metal moments that are too large, or that the real one lacks, and can choose the wrong order."], "caution": "Some of these results are doubtful; see the notes after them.", "structure": {"cell": {"a": 2.757, "c": 19.276}, "sites": [["V", "1a", 0, 0, 0], ["W", "2g", 0, 0, 0.1956], ["W", "2g", 0, 0, 0.3985], ["Ir", "1d", 0.5, 0.5, 0.5], ["Ir", "2h", 0.5, 0.5, 0.0949], ["Ir", "2h", 0.5, 0.5, 0.297]], "relaxed_in": "r²SCAN", "starting_structure": "a calculated one from the Alexandria database"}, "values": {"sites": {"V": {"Vzz_1e21_V_per_m2": 1.48, "asymmetry": 0.34, "isotope": "51V", "quadrupole_coupling_size_MHz": 1.86, "highest_NQR_line_MHz": 0.394}, "W1": {"Vzz_1e21_V_per_m2": 5.01, "asymmetry": 0.17}, "W2": {"Vzz_1e21_V_per_m2": 5.59, "asymmetry": 0.12}}}, "ground_state": {"method": "r²SCAN", "program": "our DFT code", "energy_above_hull_meV_per_atom": 18, "magnetic_order": "antiferromagnetic"}, "notes_on_the_results": {"notes": ["At Ir1, a coarser mesh of k-points changes the gradient by 17%.", "At Ir2, a coarser mesh of k-points changes the gradient by 19%.", "At Ir3, a coarser mesh of k-points changes the gradient by 15%.", "By Löwdin's projections, Ir1's d orbitals hold 7.87 electrons, and dxy + dx²−y² − (dxz + dyz)/2 − dz² is +0.03, with z along the axis of Vzz; Ir2's d orbitals hold 7.91 electrons, and dxy + dx²−y² − (dxz + dyz)/2 − dz² is 0.00, with z along the axis of Vzz; Ir3's d orbitals hold 7.88 electrons, and dxy + dx²−y² − (dxz + dyz)/2 − dz² is +0.03, with z along the axis of Vzz. These counts move charge from anions to cations, so they compare only between sites with like neighbours, and to about 0.03 electron. A positive imbalance makes Vzz more positive, but uneven p orbitals, which aren't counted, often outweigh it.", "The gradient at Ir1, Ir2 and Ir3 is less sure than the known error says. In our repeats of gradients over 0.3 × 10²¹ V/m² that passed our other checks, our DFT code's and VASP's sizes differed by over a quarter at 17 of 48 sites of Ni and 12 of 44 of Ir, against 4% of all others.", "At V, W1 and W2, a coarser mesh of k-points may change the gradient by up to a quarter, or by 0.04 × 10²¹ V/m² where it is small.", "The gradients are those of the magnetic state, whose order, uneven filling of the orbitals or slight distortion can give a site a gradient or an asymmetry that the structure's symmetry forbids. Where it makes a site's atoms differ, the largest is given. Vzz runs from +2.36 to +3.24 at Ir2. An NQR line leaves out the hyperfine field of that order, which would split it.", "The remaining notes are on the crystal's structure and ground state.", "In its magnetic order, a distortion shifts atoms by up to 0.01 Å, which is averaged out in the structure that is given."]}, "run_times": {"this_property": ["Our DFT code, r²SCAN single point with electric field gradients, 2 runs (40 atoms, spin-polarised, 800 eV cutoff): 8.3 min (120 k-points) and 22 min (192 k-points) on 32 vCPUs (AMD EPYC).", "Our DFT code, r²SCAN single point (40 atoms, 225 k-points, spin-polarised): 8.5 min on 16 vCPUs (AMD EPYC).", "Together these used 18 vCPU-hours."]}}